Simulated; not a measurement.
{"formula": "Zr2TiAg2", "space_group": "Cmmm", "property": "relaxed structure and formation energy", "method": {"name": "r²SCAN", "program": "dft", "known_error": "On alloys and other crystals with few anions or none in our tests, it missed measured formation enthalpies by 0.05 eV per atom and volumes by 1.5% on average. Its competing phases and elements may have used any of our builds. Put on one zero, their energies agreed within 0.13 meV per atom in nine of ten, but about one magnetic run in fifty ended in another state."}, "notes": ["A learned potential took the relaxation's first steps, and DFT finished it. No distortion of lower symmetry was looked for, except any that an order of spins or orbitals brings, so the crystal may be unstable against one.", "The hull is built from a list of measured and predicted phases of these elements, in the same method. Most of those were relaxed by a learned potential and then loosely by DFT, which in a few left the potential's cell as it was.", "In our tests the cohesive energies of 22 transition metals missed by 0.4 eV per atom on average, and a compound carries its elements' errors in proportion.", "The states at the Fermi level are averaged over about 0.1 eV.", "The formation energy is relative to ω-Zr (lower in r²SCAN than its usual form), ω-Ti (lower in r²SCAN than its usual form) and fcc Ag.", "Our list of phases has no other structure of this formula, so none was compared."], "structure": {"cell": {"a": 3.057, "b": 21.749, "c": 3.033}, "sites": [["Zr", "4i", 0, 0.096, 0], ["Ti", "2c", 0.5, 0, 0.5], ["Ag", "4j", 0, 0.304, 0.5]], "relaxed_in": "r²SCAN", "before_relaxation": {"source": "a calculated one from the Alexandria database", "space_group": "Cmmm", "cell": {"a": 3.066, "b": 21.898, "c": 3.047}, "sites": [["Zr", "4i", 0, 0.0946, 0], ["Ti", "2c", 0.5, 0, 0.5], ["Ag", "4j", 0, 0.305, 0.5]]}}, "values": {"formation_energy_eV_per_atom": 0.009, "energy_above_hull_meV_per_atom": 107, "cohesive_energy_eV_per_atom": 4.35, "band_gap_eV": 0.0, "states_at_fermi_level_per_eV_per_atom": 0.56, "unenhanced_sommerfeld_coefficient_mJ_per_K2_per_mol_of_atoms": 1.33, "density_g_per_cm3": 7.35, "volume_Å3_per_atom": 20.16, "magnetic_order": "none", "dimensions_of_bonding": 3, "is_polar": false, "nearest_neighbours_Å": {"Ag–Ag": 2.8, "Zr–Ti": 3.0}, "neighbours": {"Zr": "4 Ti at 3.00 Å, 4 Zr (2 at 3.03 and 2 at 3.06 Å) and 4 Ag at 3.06 Å [cuboctahedron]", "Ti": "8 Zr at 3.00 Å and 4 Ti (2 at 3.03 and 2 at 3.06 Å) [cuboctahedron]", "Ag": "6 Ag (2 at 2.80, 2 at 3.03 and 2 at 3.06 Å) and 4 Zr at 3.06 Å"}, "lowest_mixture_of_other_formulas": [{"formula": "ZrAg", "space_group": "P4/nmm", "share_of_atoms": 0.8, "formation_energy_eV_per_atom": -0.123, "structure_is_from": "the Materials Project"}, {"formula": "Ti", "share_of_atoms": 0.2}], "energy_above_that_mixture_meV_per_atom": 107}, "notes_on_the_results": {"notes": ["No lower state came from starting with parallel or opposed spins."]}, "run_times": {"relaxation_and_ground_state": ["The learned potential PET-MAD, first guess at the structure, which DFT may not use (5 atoms): 13 s on 4 vCPUs (Intel Xeon).", "r²SCAN single point, 11 runs: from 8 s (5 atoms, 324 k-points, light settings) to 28 s (10 atoms, 162 k-points, spin-polarised, light settings) on 4 vCPUs (AMD EPYC), summing to 3.0 min.", "r²SCAN single point, 2 runs (10 atoms, spin-polarised, light settings): 9 s (162 k-points) and 11 s (168 k-points) on 16 vCPUs (AMD EPYC).", "r²SCAN relaxation (5 atoms, 384 k-points, 6 steps): 26 s on 4 vCPUs (AMD EPYC).", "r²SCAN single point with band energies (5 atoms, 448 k-points, bands at 374 k-points): 20 s on 4 vCPUs (AMD EPYC).", "Together these used 21 vCPU-minutes."]}}